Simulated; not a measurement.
{"material": "Fm-3m VH₂(111) on Pnma MoGe₂(100)", "family": "joints between two conductors", "design": {"substrate": "MoGe2", "film": "VH2", "fit": 1}, "method": "One abrupt interface between two stoichiometric slabs in vacuum, at 0 K, with the film strained to the substrate. Indices are on the axes of each space group's standard setting. Each crystal was relaxed beforehand in r²SCAN+rVV10 in VASP. The learned potential PET-MAD ranked its faces and endings, and with D3 chose the arrangement, and but for magnetic metals and some other magnets set the film's thinning and inner displacements and each slab's far face, which DFT holds as they are. r²SCAN+rVV10 in our DFT code (PAW, 480 eV, dipole correction) relaxed up to 6 Å on each side of the interface, and the same atoms of each slab alone, for up to three pairs of endings. The values are those of the pair with the highest work of separation less the cost of its two cuts, which is the potential's less what the bare slabs gain in DFT.", "check_against_measurements": {"summary": "The works were compared with published values for 30 pairs. The 6 pairs of solid elements, whose values rest on estimated surface energies, were 0.27 J/m² off (root mean square), but the 24 of a metal on a carbide, nitride or boride, mostly measured as liquid drops and then raised by 28% (the median by which the solid metals' calculated surface energies exceed their liquids' measured surface tensions), were 1.3 J/m² too high on average, and their differences hardly beat predicting none (1.15 against 1.26 J/m²). The work functions of 41 faces, nearly all of elements, were 0.31 eV off, and 0.11 eV too low on average. Works between other compounds, and the distance, are unchecked. About a fifth of the library was added after this comparison: most of its magnets, ordered alloys and semimetals, every crystal of over 24 atoms, and those with Pr, Nd or a noble gas.", "properties": {"work of separation": {"bar": "missed, with an error in a change of 1.18 J/m², against a bar of 0.45 and 1.44 for predicting no change", "least_change_taken_as_resolved": "1.45 J/m²"}, "contact potential": {"bar": "missed, with an error in a change of 0.41 eV, against a bar of 0.30 and 0.82 for predicting no change", "least_change_taken_as_resolved": "0.45 eV"}}}, "warnings": ["VH₂ is taken to have no magnetic order, and so has no spin here, whether or not r²SCAN would give it a moment.", "Nothing tests how far the two crystals would react in time, or whether this interface could be grown. Other faces, endings or oxygen contents can give very different values."], "caution": "Some of these results are doubtful; see the notes after them.", "substrate": {"formula": "MoGe2", "space_group": "Pnma", "lattice_lengths_A": [6.334, 3.451, 8.56], "face": "(100)", "cells_in_the_ending": 1, "outer_planes_before_relaxing": "Ge, Ge at 0.5 Å, Mo₂ at 1.2 Å, Ge at 1.9 Å", "on_the_relaxed_bare_face": "each element's outermost atom lies at a depth of 0.0 Å for Ge and 1.1 Å for Mo", "bare_work_function_eV": 4.89}, "film": {"formula": "VH2", "space_group": "Fm-3m", "lattice_lengths_A": [4.182, 4.182, 4.182], "face": "(111)", "cells_in_the_ending": 1, "outer_planes_before_relaxing": "H, V at 0.6 Å, H at 1.2 Å, H at 2.4 Å", "on_the_relaxed_bare_face": "each element's outermost atom lies at a depth of 0.0 Å for H and 0.8 Å for V", "note": "The lattice lengths are the unstrained crystal's, and the bare levels the strained film's.", "bare_work_function_eV": 4.55}, "fit": "12 cells of VH₂(111) on 3 of MoGe₂(100), with [01-1] along [001], in 88.6 Å² and 216 atoms; the film is strained by +1.1% and −3.5% in the plane and +0.7% along its normal", "values": {"work_of_separation_J_per_m2": 1.88, "shortest_distance_across_A": 1.89, "contact_potential_eV": -0.34}, "standard_errors": {}, "definitions": {"work_of_separation_J_per_m2": "The energy to part the interface into two relaxed slabs, with the film still strained.", "shortest_distance_across_A": "The shortest distance between an atom of the substrate and one of the film.", "contact_potential_eV": "The film's work function less the substrate's, on the bare faces that join."}, "search": ["the learned potential PET-MAD, with D3's dispersion, relaxed 32 placings, and has a work of separation of 2.11 J/m² for this one", "MoGe₂ ends, before relaxing and in one cell of its face, in Ge, Ge at 0.5 Å, Mo₂ at 1.2 Å, Ge at 1.9 Å", "VH₂ ends, before relaxing and in one cell of its face, in H, V at 0.6 Å, H at 1.2 Å, H at 2.4 Å"], "other_endings": [], "bonding": "shortest distance across 1.89 Å (H–Ge, the film's atom first); contacts within 1.17 times their covalent radii and 0.7 Å of both atoms' shortest: H–Mo 1.1 per nm² at 1.95 Å, V–Mo 3.4 per nm² at 2.40–3.30 Å, V–Ge 13.5 per nm² at 2.41–2.93 Å", "structure": {"cell_A": [[0.0, 8.56, 0.0], [-10.354, 0.0, 0.0], [0.0, 0.0, 34.56]], "symbols": "Ge Ge Mo Mo Ge Ge Ge Ge Mo Mo Ge Ge Ge Ge Mo Mo Ge Ge Ge Ge Mo Mo Ge Ge Ge Ge Mo Mo Ge Ge Ge Ge Mo Mo Ge Ge Ge Ge Mo Mo Ge Ge Ge Ge Mo Mo Ge Ge Ge Ge Mo Mo Ge Ge Ge Ge Mo Mo Ge Ge Ge Ge Mo Mo Ge Ge Ge Ge Mo Mo Ge Ge H V H H V H H V H H V H H V H H V H H V H H V H H V H H V H H V H H V H H V H H V H H V H H V H H V H H V H H V H H V H H V H H V H H V H H V H H V H H V H H V H H V H H V H H V H H V H H V H H V H H V H H V H H V H H V H H V H H V H H V H H V H H V H H V H H V H H V H H V H H V H H V H", "substrate_atoms": 72, "positions_from_the_learned_potential_A": [[-6.04, 7.59, 6.51], [-6.04, 3.92, 6.79], [-6.04, 1.46, 7.64], [-4.32, 5.75, 7.56], [-4.31, 8.21, 8.26], [-4.31, 3.13, 8.69], [-6.04, 5.39, 9.47], [-6.04, 0.34, 9.97], [-6.04, 2.8, 10.72], [-4.31, 7.08, 10.69], [-4.31, 4.62, 11.41], [-4.31, 1.12, 11.86], [-6.04, 7.44, 12.66], [-6.05, 3.94, 13.11], [-6.06, 1.47, 13.82], [-4.31, 5.76, 13.8], [-4.31, 8.23, 14.48], [-4.31, 3.17, 14.91], [-6.05, 5.47, 15.84], [-6.04, 0.35, 16.21], [-6.06, 2.87, 16.8], [-4.33, 7.12, 16.89], [-4.35, 4.6, 17.71], [-4.34, 1.22, 17.82], [-2.58, 7.59, 6.51], [-2.59, 3.92, 6.79], [-2.59, 1.46, 7.64], [-0.87, 5.75, 7.56], [-0.86, 8.21, 8.26], [-0.86, 3.13, 8.69], [-2.59, 5.39, 9.47], [-2.59, 0.34, 9.97], [-2.59, 2.8, 10.72], [-0.86, 7.08, 10.69], [-0.86, 4.62, 11.41], [-0.86, 1.12, 11.86], [-2.59, 7.44, 12.66], [-2.58, 3.94, 13.11], [-2.57, 1.46, 13.83], [-0.85, 5.75, 13.86], [-0.84, 8.19, 14.6], [-0.84, 3.16, 14.98], [-2.59, 5.48, 15.85], [-2.6, 0.34, 16.23], [-2.58, 2.87, 16.84], [-0.9, 7.15, 17.14], [-0.92, 4.58, 17.79], [-0.93, 1.24, 17.94], [-9.49, 7.59, 6.51], [-9.5, 3.92, 6.79], [-9.49, 1.46, 7.64], [-7.77, 5.75, 7.56], [-7.76, 8.21, 8.26], [-7.77, 3.13, 8.69], [-9.49, 5.39, 9.47], [-9.49, 0.34, 9.97], [-9.49, 2.8, 10.72], [-7.76, 7.08, 10.69], [-7.77, 4.62, 11.41], [-7.77, 1.12, 11.86], [-9.49, 7.44, 12.66], [-9.49, 3.93, 13.12], [-9.49, 1.44, 13.87], [-7.78, 5.75, 13.85], [-7.79, 8.19, 14.59], [-7.81, 3.17, 14.97], [-9.47, 5.54, 15.94], [-9.47, 0.31, 16.35], [-9.5, 2.87, 16.98], [-7.68, 7.14, 17.12], [-7.7, 4.55, 17.84], [-7.69, 1.25, 17.96], [-7.84, 1.46, 28.05], [-6.97, 2.89, 27.25], [-6.08, 1.46, 26.7], [-6.96, 2.89, 25.5], [-6.07, 1.47, 24.88], [-7.77, 1.46, 24.26], [-6.1, 1.45, 23.08], [-7.78, 1.46, 22.44], [-6.89, 2.89, 21.82], [-7.76, 1.45, 20.66], [-6.83, 2.89, 19.97], [-5.95, 1.38, 19.59], [-2.66, 1.46, 28.05], [-1.79, 2.89, 27.25], [-0.9, 1.46, 26.7], [-1.78, 2.89, 25.5], [-0.89, 1.47, 24.88], [-2.6, 1.46, 24.26], [-0.88, 1.46, 23.07], [-2.6, 1.46, 22.48], [-1.73, 2.89, 21.86], [-2.59, 1.39, 20.7], [-1.82, 2.88, 20.05], [-0.85, 1.46, 19.81], [-5.25, 0.03, 28.05], [-4.38, 1.46, 27.25], [-3.49, 0.03, 26.7], [-4.37, 1.46, 25.5], [-3.48, 0.04, 24.88], [-5.18, 0.04, 24.26], [-3.48, 0.03, 23.08], [-5.2, 0.01, 22.46], [-4.31, 1.46, 21.99], [-5.19, 8.39, 20.59], [-4.32, 1.36, 20.21], [-3.37, 0.05, 19.47], [-7.84, 7.16, 28.05], [-6.97, 0.03, 27.25], [-6.08, 7.16, 26.7], [-6.96, 0.04, 25.5], [-6.07, 7.17, 24.88], [-7.77, 7.17, 24.26], [-6.1, 7.16, 23.07], [-7.79, 7.16, 22.44], [-6.9, 0.03, 21.83], [-7.87, 7.14, 20.65], [-6.94, 8.51, 20.01], [-6.36, 7.17, 18.85], [-0.07, 0.03, 28.05], [-9.56, 1.46, 27.25], [-8.66, 0.03, 26.7], [-9.55, 1.46, 25.5], [-8.66, 0.04, 24.88], [-0.01, 0.04, 24.26], [-8.66, 0.03, 23.07], [-0.01, 0.03, 22.44], [-9.48, 1.46, 21.83], [-10.35, 0.02, 20.66], [-9.47, 1.5, 20.01], [-8.69, 0.01, 19.42], [-2.66, 7.16, 28.05], [-1.79, 0.03, 27.25], [-0.9, 7.16, 26.7], [-1.78, 0.04, 25.5], [-0.89, 7.17, 24.88], [-2.6, 7.17, 24.26], [-0.89, 7.16, 23.08], [-2.6, 7.16, 22.47], [-1.72, 0.03, 21.87], [-2.7, 7.15, 20.64], [-1.7, 8.48, 20.05], [-0.85, 7.17, 19.05], [-5.25, 5.74, 28.05], [-4.38, 7.17, 27.25], [-3.49, 5.74, 26.7], [-4.37, 7.17, 25.5], [-3.48, 5.75, 24.88], [-5.18, 5.75, 24.26], [-3.49, 5.74, 23.08], [-5.2, 5.76, 22.45], [-4.3, 7.16, 21.86], [-5.18, 5.91, 20.58], [-4.39, 7.14, 19.2], [-3.36, 5.68, 19.4], [-7.84, 4.31, 28.05], [-6.97, 5.74, 27.25], [-6.08, 4.31, 26.7], [-6.96, 5.74, 25.5], [-6.07, 4.32, 24.88], [-7.77, 4.32, 24.26], [-6.1, 4.33, 23.07], [-7.78, 4.32, 22.43], [-6.89, 5.75, 21.81], [-7.76, 4.32, 20.64], [-6.93, 5.8, 19.97], [-5.95, 4.37, 19.5], [-0.07, 5.74, 28.05], [-9.56, 7.17, 27.25], [-8.66, 5.74, 26.7], [-9.55, 7.17, 25.5], [-8.66, 5.75, 24.88], [-0.01, 5.75, 24.26], [-8.67, 5.74, 23.07], [-0.02, 5.75, 22.43], [-9.48, 7.17, 21.8], [-0.01, 5.73, 20.64], [-9.54, 7.16, 19.97], [-8.68, 5.77, 19.36], [-2.66, 4.31, 28.05], [-1.79, 5.74, 27.25], [-0.9, 4.31, 26.7], [-1.78, 5.74, 25.5], [-0.89, 4.32, 24.88], [-2.6, 4.32, 24.26], [-0.89, 4.32, 23.07], [-2.6, 4.32, 22.47], [-1.72, 5.75, 21.84], [-2.59, 4.38, 20.69], [-1.7, 5.83, 20.02], [-0.86, 4.32, 19.64], [-5.25, 2.88, 28.05], [-4.38, 4.31, 27.25], [-3.49, 2.88, 26.7], [-4.37, 4.32, 25.5], [-3.48, 2.89, 24.88], [-5.18, 2.89, 24.26], [-3.5, 2.89, 23.08], [-5.22, 2.89, 22.49], [-4.31, 4.32, 21.95], [-5.19, 2.88, 20.71], [-4.32, 4.39, 20.17], [-3.52, 2.88, 19.59], [-0.07, 2.88, 28.05], [-9.56, 4.31, 27.25], [-8.66, 2.88, 26.7], [-9.55, 4.32, 25.5], [-8.66, 2.89, 24.88], [-0.01, 2.89, 24.26], [-8.66, 2.89, 23.07], [-0.01, 2.9, 22.44], [-9.48, 4.33, 21.8], [-0.04, 2.91, 20.65], [-9.47, 4.29, 19.97], [-8.59, 2.9, 19.41]], "relaxed_positions_A": [[-6.04, 7.59, 6.51], [-6.04, 3.92, 6.79], [-6.04, 1.46, 7.64], [-4.32, 5.75, 7.56], [-4.31, 8.21, 8.26], [-4.31, 3.13, 8.69], [-6.04, 5.39, 9.47], [-6.04, 0.34, 9.97], [-6.04, 2.8, 10.72], [-4.31, 7.08, 10.69], [-4.31, 4.62, 11.41], [-4.31, 1.12, 11.86], [-6.04, 7.44, 12.66], [-6.05, 3.95, 13.12], [-6.06, 1.48, 13.83], [-4.31, 5.76, 13.82], [-4.3, 8.24, 14.5], [-4.31, 3.19, 14.95], [-6.07, 5.44, 15.83], [-6.06, 0.32, 16.2], [-6.05, 2.85, 16.85], [-4.34, 7.11, 16.89], [-4.39, 4.68, 17.7], [-4.37, 1.08, 17.85], [-2.58, 7.59, 6.51], [-2.59, 3.92, 6.79], [-2.59, 1.46, 7.64], [-0.87, 5.75, 7.56], [-0.86, 8.21, 8.26], [-0.86, 3.13, 8.69], [-2.59, 5.39, 9.47], [-2.59, 0.34, 9.97], [-2.59, 2.8, 10.72], [-0.86, 7.08, 10.69], [-0.86, 4.62, 11.41], [-0.86, 1.12, 11.86], [-2.59, 7.44, 12.66], [-2.58, 3.95, 13.13], [-2.57, 1.48, 13.85], [-0.85, 5.76, 13.89], [-0.85, 8.21, 14.61], [-0.87, 3.19, 15.05], [-2.6, 5.44, 15.88], [-2.57, 0.35, 16.29], [-2.62, 2.87, 16.97], [-0.9, 7.13, 17.19], [-0.89, 4.6, 17.85], [-0.91, 1.23, 18.11], [-9.49, 7.59, 6.51], [-9.5, 3.92, 6.79], [-9.49, 1.46, 7.64], [-7.77, 5.75, 7.56], [-7.76, 8.21, 8.26], [-7.77, 3.13, 8.69], [-9.49, 5.39, 9.47], [-9.49, 0.34, 9.97], [-9.49, 2.8, 10.72], [-7.76, 7.08, 10.69], [-7.77, 4.62, 11.41], [-7.77, 1.12, 11.86], [-9.49, 7.44, 12.66], [-9.5, 3.94, 13.14], [-9.5, 1.47, 13.89], [-7.79, 5.76, 13.87], [-7.81, 8.2, 14.59], [-7.8, 3.19, 15.01], [-9.48, 5.47, 15.96], [-9.5, 0.31, 16.4], [-9.5, 2.85, 17.03], [-7.71, 7.11, 17.19], [-7.69, 4.52, 17.88], [-7.67, 1.23, 18.0], [-7.75, 1.38, 28.12], [-6.88, 2.81, 27.32], [-5.98, 1.38, 26.77], [-6.87, 2.81, 25.57], [-5.98, 1.39, 24.95], [-7.68, 1.39, 24.33], [-6.01, 1.39, 23.15], [-7.69, 1.4, 22.52], [-6.82, 2.82, 21.89], [-7.73, 1.38, 20.73], [-6.78, 2.82, 20.04], [-5.92, 1.31, 19.62], [-2.57, 1.38, 28.12], [-1.7, 2.81, 27.32], [-0.81, 1.38, 26.77], [-1.69, 2.81, 25.57], [-0.8, 1.39, 24.95], [-2.5, 1.39, 24.33], [-0.81, 1.39, 23.14], [-2.53, 1.39, 22.54], [-1.64, 2.82, 21.92], [-2.58, 1.3, 20.74], [-1.69, 2.72, 20.13], [-0.77, 1.36, 20.76], [-5.16, -0.05, 28.12], [-4.29, 1.38, 27.32], [-3.4, -0.04, 26.77], [-4.28, 1.39, 25.57], [-3.39, -0.04, 24.95], [-5.09, -0.04, 24.33], [-3.41, -0.05, 23.15], [-5.13, -0.05, 22.54], [-4.25, 1.39, 22.03], [-5.14, 8.29, 20.61], [-4.27, 1.27, 20.25], [-3.25, -0.01, 19.46], [-7.75, 7.09, 28.12], [-6.88, -0.04, 27.32], [-5.98, 7.09, 26.77], [-6.87, -0.04, 25.57], [-5.98, 7.1, 24.95], [-7.68, 7.1, 24.33], [-6.02, 7.09, 23.14], [-7.7, 7.1, 22.48], [-6.81, -0.03, 21.87], [-7.81, 7.07, 20.68], [-6.92, 8.45, 20.06], [-6.29, 7.1, 18.82], [0.02, -0.05, 28.12], [-9.47, 1.38, 27.32], [-8.57, -0.04, 26.77], [-9.46, 1.39, 25.57], [-8.57, -0.04, 24.95], [0.09, -0.04, 24.33], [-8.57, -0.04, 23.13], [0.07, -0.06, 22.52], [-9.38, 1.38, 21.91], [-10.25, -0.1, 20.68], [-9.45, 1.44, 20.11], [-8.65, -0.04, 19.41], [-2.57, 7.09, 28.12], [-1.7, -0.04, 27.32], [-0.81, 7.09, 26.77], [-1.69, -0.04, 25.57], [-0.8, 7.1, 24.95], [-2.5, 7.1, 24.33], [-0.81, 7.09, 23.15], [-2.51, 7.08, 22.54], [-1.63, -0.06, 21.93], [-2.6, 7.09, 20.67], [-1.59, 8.46, 20.13], [-0.82, 7.11, 19.14], [-5.16, 5.66, 28.12], [-4.29, 7.09, 27.32], [-3.4, 5.66, 26.77], [-4.28, 7.1, 25.57], [-3.39, 5.67, 24.95], [-5.09, 5.67, 24.33], [-3.42, 5.66, 23.14], [-5.12, 5.67, 22.52], [-4.22, 7.09, 21.93], [-5.09, 5.79, 20.59], [-4.32, 7.1, 19.29], [-3.25, 5.63, 19.41], [-7.75, 4.23, 28.12], [-6.88, 5.66, 27.32], [-5.98, 4.24, 26.77], [-6.87, 5.67, 25.57], [-5.98, 4.24, 24.95], [-7.68, 4.24, 24.33], [-6.01, 4.26, 23.15], [-7.69, 4.25, 22.51], [-6.8, 5.67, 21.84], [-7.7, 4.26, 20.71], [-6.86, 5.73, 20.02], [-5.88, 4.26, 19.55], [0.02, 5.66, 28.12], [-9.47, 7.09, 27.32], [-8.57, 5.66, 26.77], [-9.46, 7.1, 25.57], [-8.57, 5.67, 24.95], [0.09, 5.67, 24.33], [-8.58, 5.68, 23.13], [0.07, 5.68, 22.51], [-9.4, 7.09, 21.84], [0.07, 5.67, 20.69], [-9.49, 7.08, 19.97], [-8.61, 5.69, 19.37], [-2.57, 4.23, 28.12], [-1.7, 5.66, 27.32], [-0.81, 4.24, 26.77], [-1.69, 5.67, 25.57], [-0.8, 4.24, 24.95], [-2.5, 4.24, 24.33], [-0.82, 4.24, 23.13], [-2.54, 4.24, 22.52], [-1.63, 5.66, 21.9], [-2.49, 4.25, 20.71], [-1.6, 5.73, 20.1], [-0.78, 4.22, 19.7], [-5.16, 2.81, 28.12], [-4.29, 4.24, 27.32], [-3.4, 2.81, 26.77], [-4.28, 4.24, 25.57], [-3.39, 2.82, 24.95], [-5.09, 2.82, 24.33], [-3.42, 2.82, 23.15], [-5.14, 2.84, 22.55], [-4.24, 4.26, 21.92], [-5.11, 2.8, 20.72], [-4.18, 4.22, 20.11], [-3.37, 2.7, 19.48], [0.02, 2.81, 28.12], [-9.47, 4.24, 27.32], [-8.57, 2.81, 26.77], [-9.46, 4.24, 25.57], [-8.57, 2.82, 24.95], [0.09, 2.82, 24.33], [-8.57, 2.82, 23.14], [0.08, 2.82, 22.51], [-9.39, 4.26, 21.88], [0.05, 2.88, 20.68], [-9.4, 4.22, 20.06], [-8.56, 2.82, 19.48]], "largest_force_eV_per_A": 0.042}, "notes_on_the_results": {"warnings": ["The joined cell has rearranged, moving an atom of H in VH₂ by 1.3 Å, and another search could end elsewhere."]}, "run_times": ["structure search with the learned potential PET-MAD and D3 (216 atoms): 499 s on 16 vCPUs (AMD EPYC).", "r²SCAN+rVV10 relaxation of a slab in our DFT code, 3 runs (72 to 216 atoms): 117 to 1,084 s each on 16 vCPUs (Intel Xeon).", "r²SCAN+rVV10 single point of a slab in our DFT code, 3 runs (72 to 216 atoms): 113 to 529 s each on 16 vCPUs (Intel Xeon)."]}